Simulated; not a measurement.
{"formula": "CsCaYCl6", "space_group": "P312", "property": "electric field gradients and quadrupole couplings", "method": {"name": "r²SCAN+rVV10", "program": "dft", "known_error": "In our tests on 74 crystals, 83 quadrupole couplings of various elements lay typically 10% from the measured ones, and within 25% four times in five, though small ones can be far off."}, "notes": ["The gradients are for atoms at rest. Vzz is the tensor's principal value of largest size. A coupling is the size of eQVzz/h, for the isotope's tabulated quadrupole moment Q (Stone, IAEA, INDC(NDS)-0833, 2021).", "The remaining notes are on the crystal's structure and ground state.", "The gap of a halide in r²SCAN+rVV10 is typically 25 to 35% too narrow, by our tests."], "caution": "Some of these results are doubtful; see the notes after them.", "values": {"sites": {"Cs": {"Vzz_1e21_V_per_m2": -2.3, "asymmetry": 0.0, "isotope": "133Cs", "quadrupole_coupling_size_MHz": 0.19, "highest_NQR_line_MHz": 0.041}, "Ca": {"Vzz_1e21_V_per_m2": 0.175, "asymmetry": 0.0, "isotope": "43Ca", "quadrupole_coupling_size_MHz": 0.172, "highest_NQR_line_MHz": 0.037}, "Y": {"Vzz_1e21_V_per_m2": -0.51, "asymmetry": 0.0}, "Cl": {"Vzz_1e21_V_per_m2": 2.76, "asymmetry": 0.96, "Vzz_axis": "towards a neighbouring Y", "isotope": "35Cl", "quadrupole_coupling_size_MHz": 5.46, "highest_NQR_line_MHz": 3.12}}}, "structure": {"cell": {"a": 7.054, "c": 7.351}, "sites": [["Cs", "1a", 0, 0, 0], ["Ca", "1d", "1/3", "2/3", 0.5], ["Y", "1f", "2/3", "1/3", 0.5], ["Cl", "6l", 0.3849, 0.0089, 0.7083]], "relaxed_in": "r²SCAN+rVV10", "starting_structure": "a calculated one from the Alexandria database"}, "ground_state": {"method": "r²SCAN+rVV10", "program": "dft", "energy_above_hull_meV_per_atom": 38, "magnetic_order": "none"}, "notes_on_the_results": {"notes": ["By Löwdin's projections, Cl's p orbital along the axis of Vzz holds 1.80 electrons, and the two across it 1.85 each on average. These counts move charge from anions to cations, so they compare only between sites with like neighbours, and to about 0.03 electron. In our tests an imbalance of under 0.2 electron followed the gradient poorly.", "Where the asymmetry is near 1, Vzz's sign and axis say little."]}, "run_times": {"this_property": ["r²SCAN+rVV10 single point with electric field gradients (9 atoms, 150 k-points): 29 s on 4 vCPUs (Intel Xeon).", "r²SCAN+rVV10 single point (9 atoms, 150 k-points): 14 s on 4 vCPUs (AMD EPYC).", "Together these used 2.9 vCPU-minutes."]}}